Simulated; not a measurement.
{"formula": "MnNi3", "space_group": "Pm-3m", "property": "magnetic ground state among collinear orders", "method": {"name": "r²SCAN", "program": "dft", "known_error": "On metals of V to Ni other than oxides and halides in our tests, it told rightly whether a magnet has a net moment or is an antiferromagnet in 82 of 96, made strong magnets' net moments 14% too large on average, and gave moments to 13 of 22 that have no magnetic order."}, "notes": ["The moments are spins alone, and a site's is that within a sphere whose radius is about 0.4 of its atom's shortest bond.", "Moments that are too large can reverse the polarisation's sign, as they do in iron.", "In our tests r²SCAN made most magnetic metals' net moments too large, a few by over half. A weak moment can be several times too large, and even a large one may not be real."], "caution": "Some of these results are doubtful; see the notes after them.", "structure": {"cell": {"a": 3.549}, "sites": [["Mn", "1a", 0, 0, 0], ["Ni", "3c", 0, 0.5, 0.5]], "relaxed_in": "r²SCAN", "starting_structure": "a measured one from the Crystallography Open Database"}, "values": {"magnetic_order": "ferromagnetic", "kind_of_order_is_decided_in_this_method": true, "net_moment_μB_per_formula_unit": 5.56, "magnetisation_T": 1.45, "site_moments_μB": {"Mn": 3.54, "Ni": 0.74}, "spin_polarisation_at_fermi_level_percent": -30, "list_of_orders": [{"order": "parallel spins", "energy_meV_per_magnetic_atom": 0}, {"order": "spins opposed in 1/6 of the Mn–Mn pairs at 3.55 Å", "energy_meV_per_magnetic_atom": 47}, {"order": "spins opposed in 1/3 of the Mn–Mn pairs at 3.55 Å", "energy_meV_per_magnetic_atom": 115}, {"order": "spins opposed in 2/3 of the Mn–Mn pairs at 3.55 Å", "energy_meV_per_magnetic_atom": 118}, {"order": "spins opposed in all of the Mn–Mn pairs at 3.55 Å", "energy_meV_per_magnetic_atom": 132}]}, "measured": ["The measured ordered moment of its Mn atoms is about 3.5 μB (quoted by Miyanaga et al., Journal of Synchrotron Radiation, 2003).", "The measured ordered moment of its Ni atoms is about 0.31 μB (quoted by Miyanaga et al., Journal of Synchrotron Radiation, 2003). The order that was measured isn't listed here, so this moment says nothing for or against the calculated order.", "An ordered moment that is measured by neutrons includes the orbital part, and in an antiferromagnet is lowered by zero-point fluctuations of the spins, while a calculated one is the spin within a sphere.", "Measured: ordered moment 3.2 μB (for Mn, ordered alloy).", "Measured: ordered moment 0.3 μB (atomically ordered, for Ni).", "Measured: ordered moment 3.18 μB (for Mn, ordered alloy, average Mn moment).", "Measured: ordered moment 3.18 μB (powder, for Mn, ordered, W = 0.905, neutron diffraction).", "Measured: saturation magnetisation 1.13 T (aged for maximum atomic ordering, approximate value).", "Measured: saturation magnetisation 1.09 T (0 K, atomically ordered, absolute saturation).", "Measured: saturation magnetisation 1 T (L1_2).", "Measured: saturation moment per atom 1.1 μB (Cu3Au(L1_2) type, ordered, extrapolated to 0 K, highest reported value).", "Measured: saturation moment per atom 1.02 μB (Cu3Au type (L1_2)).", "Measured: saturation moment per atom 1.1 μB (Cu3Au type, 0 K, ordered)."], "ground_state": {"method": "r²SCAN", "program": "dft", "energy_above_hull_meV_per_atom": 0}, "notes_on_the_results": {"notes": ["By their coarse meshes of k-points, the list's energies can be several meV off.", "The polarisation is averaged over about 0.1 eV, and is negative since it favours the minority spin.", "This is the lowest state found from six collinear starts. The list's distances and energies, per Mn or Ni atom, are from rougher runs with fewer k-points, on the structure relaxed from parallel spins. With the two compared states relaxed and with the full k-points, the best other state of short period lies 115 meV per Mn or Ni atom higher. An order that turns over less often, as with two layers up and two down, lies closer to parallel spins, at +47 meV per Mn or Ni atom in the rougher runs, but isn't counted as the best other state."]}}